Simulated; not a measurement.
{"formula": "VMn4Ga", "space_group": "C2/m", "property": "magnetic moments under pressure", "method": {"name": "r²SCAN, from cells of slightly less and more volume with the shape and atoms relaxed, at 0 K", "program": "dft", "known_error": "In our tests of r²SCAN on three strongly magnetic metals, the net moment's fall with pressure was within 12% of the measured one in two of them, but three times too small in YFe₂, and in 29 crystals whose d ln m/d ln V was 1 or more, another meta-GGA found no magnetic order in half, and typically differed by a factor of two in the rest."}, "notes": ["r²SCAN can give V, Cr or Mn moments that are too large, or that the real metal lacks, and may then make it far too soft. In one test, on ten metals in which a third or more of the atoms were of those elements and had at least 1 μB, three bulk moduli were 24 to 43% below the measured ones, and the rest within 18%.", "The remaining notes are on the crystal's structure and ground state.", "r²SCAN can give a metal moments that are too large, or that the real one lacks, and can choose the wrong order.", "r²SCAN's large moments on Mn made several metals' volumes over 5% too large in our tests."], "values": {"log_moment_slope_with_log_volume": 0.78, "hydrostatic_bulk_modulus_GPa": 90.5}, "structure": {"cell": {"a": 9.648, "b": 3.134, "c": 5.981, "beta": 108.17}, "sites": [["V", "2a", 0, 0, 0], ["Mn", "4i", 0.3335, 0, 0.6717], ["Mn", "4i", 0.3319, 0, 0.1615], ["Ga", "2c", 0, 0, 0.5]], "relaxed_in": "r²SCAN", "starting_structure": "a calculated one from the Alexandria database"}, "ground_state": {"method": "r²SCAN", "program": "dft", "energy_above_hull_meV_per_atom": 17, "magnetic_order": "antiferromagnetic"}, "notes_on_the_results": {"notes": ["With 2% less and more volume (steps of 0.02 in ln V), and the shape and atoms relaxed, in the same magnetic order, the pressure changes by +1.88 and −1.74 GPa, which is a bulk modulus of 90.5 GPa. Each 1% of volume changes a by 0.39%, b by 0.28% and c by 0.33%, and the angles too.", "The integral of the spin density's size, which is 2.95 μB per atom, changes by −1.60% when squeezed and by +1.52% when stretched, so d ln m/d ln V is 0.78."]}, "run_times": {"this_property": ["r²SCAN relaxation in a fixed cell, 9 runs (12 atoms, 540 k-points, spin-polarised): from 13 s (1 step) to 91 s (3 steps) on 16 vCPUs, summing to 7.3 min."]}}